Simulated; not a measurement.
{"material": "amorphous Al₇₅P₂₅ oxide", "nominal_atomic_percent": {"Al": 27.27, "O": 63.64, "P": 9.09}, "how_its_cells_were_made": "The learned potential PET-MAD-S 1.6 cooled 6 melts of about 99 atoms (starting temperature 3500 to 4200 K) at 77 to 93 K/ps, with its pressure corrected to DFT's, to 45% of their starting temperature, and then to 300 K in a few ps. VASP, in r²SCAN+rVV10 without spin, then relaxed each glass's atoms and volume at 0 K. Springs kept the hot anions from pairing. So fast a quench leaves more disorder than a real glass has, and the composition may really crystallise or unmix.", "cells": 6, "density": {"method": "The volume that VASP's r²SCAN+rVV10 gave after the learned potential's quench.", "known_error": "It was 4% from the measured density (root mean square) in 45 oxide glasses and dense films.", "g_per_cm3": 2.92}, "thermal_conductivity": {"method": "Calculated by the harmonic theory of Allen and Feldman, in r²SCAN+rVV10 without spin, by our plane-wave PAW DFT code. That relaxed each cell's atoms again at its volume, to 0.003 eV/Å, and found its force constants by perturbation theory, at 500 eV and Γ. They were interpolated to 4×4×4 wavevectors, with the long-ranged forces of the Born charges. A mode's diffusivity sums its couplings to the others by the heat flux, and we gave that sum's delta function a Gaussian's standard deviation of 1.5 to 1.6 meV, which is four spacings of the lower half of the modes. The modes have Bose–Einstein statistics, and the structure is frozen at every temperature. Anharmonicity, the long free paths of sound waves, any electrons' heat and a film's interfaces are left out.", "known_error": "It usually reads low, and it failed its check on films. For about 55 bulk oxide glasses at room temperature, it gave a median 0.8 of the measured value, and 0.65 to 1.1 for eight in ten. About a quarter of those were measured as diffusivities, which we multiplied by our own heat capacities. For 19 oxide and nitride films the median was 0.8 too, but that range was 0.5 to 1.6, and it predicted the changes between one laboratory's films no better than assuming none. In–Zn and In–Ga–Zn oxides read 0.45 to 0.75, and no oxide of Hf or Zr could be checked. Other temperatures are nearly unchecked, and the cold values can be much lower still, as Si₃N₄'s was at 100 K.", "numerical_tests": "In tests on three to fourteen oxide cells each, other k-points, a higher cutoff or HSE06 moved the value at 300 K by under 2%. Twice the atoms moved Al₂O₃'s by 2%, and SiO₂'s by −1 ± 8%. VASP's force constants, with our own sum, agreed within 3% in two cells.", "cautions": ["Some of these results are doubtful; see the notes after them."], "at_300_k_w_per_m_k": 1.11, "its_standard_error_over_the_cells": 0.03, "by_cell_at_300_k_w_per_m_k": {"1": 1.14, "2": 1.14, "3": 1.21, "4": 1.1, "5": 1.05, "6": 1.04}, "thermal_diffusivity_at_300_k_mm2_per_s": 0.502, "by_temperature_w_per_m_k": {"100 K": 0.474, "150 K": 0.709, "200 K": 0.887, "250 K": 1.02, "300 K": 1.11, "400 K": 1.24, "500 K": 1.32, "600 K": 1.36}, "notes_on_the_results": {"cautions": ["In cell 1, some interpolated modes away from Γ are imaginary, and are left out."]}}, "minimum_thermal_conductivity": {"method": "Cahill and Pohl's formula, for comparison, with the speeds of sound from Voigt's averages of VASP's r²SCAN+rVV10 elastic constants. For those a learned potential proposed how the ions follow a strain.", "known_error": "For about 75 oxides and nitrides, the value at 300 K was a median 1.0 times the measured one, and 0.7 to 1.6 for eight in ten. Such cells' Young's moduli average about a fifth under the measured ones, so the speeds are probably a tenth low.", "longitudinal_and_transverse_speeds_km_per_s": [6.84, 3.86], "at_300_k_w_per_m_k": 1.3, "at_high_temperature_w_per_m_k": 1.6}, "thermodynamics": {"method": "Our harmonic sums over the same r²SCAN+rVV10 modes of our DFT code, at constant volume.", "known_error": "They weren't checked against measurements. They leave out anharmonicity, expansion, the glass transition and the configurational entropy.", "heat_capacity_j_per_g_k": {"100 K": 0.241, "150 K": 0.403, "200 K": 0.546, "250 K": 0.664, "300 K": 0.76, "400 K": 0.899, "500 K": 0.989, "600 K": 1.05}, "vibrational_entropy_at_300_k_j_per_k_and_mole_of_atoms": 13.6, "zero_point_energy_mev_per_atom": 97.3}, "vibrations": {"method": "Our sums over the same harmonic r²SCAN+rVV10 modes and Allen–Feldman diffusivities of our DFT code, with the cells pooled. A participation ratio is 1 where all atoms share a mode's energy equally.", "known_error": "They weren't checked against measurements. In four cells of various glasses, VASP's wavenumbers agreed within about 5 cm⁻¹ (root mean square). So small a cell describes the lowest band poorly, and overstates a localised mode's participation ratio.", "columns": ["per cent of the modes", "their mean diffusivity in mm²/s", "per cent of the conductivity at 300 K", "their mean participation ratio at Γ", "per cent of the infrared intensity at Γ, by the Born charges of every cell"], "by_wavenumber_per_cm": {"0 to 100": [3.7, 1.001, 11.8, 0.4, 0.3], "100 to 200": [11.7, 0.679, 24.4, 0.48, 1.4], "200 to 300": [12.9, 0.574, 21.2, 0.48, 3.1], "300 to 400": [12.9, 0.492, 16.2, 0.45, 6.1], "400 to 500": [12.3, 0.406, 11.1, 0.44, 12.1], "500 to 600": [10.1, 0.363, 6.9, 0.42, 10.4], "600 to 700": [9.8, 0.303, 4.5, 0.38, 11.5], "700 to 800": [7.7, 0.234, 2.2, 0.27, 12.4], "800 to 900": [4.7, 0.185, 0.8, 0.12, 9.8], "900 to 1000": [2.8, 0.104, 0.2, 0.07, 4.6], "1000 to 1100": [4.5, 0.1, 0.2, 0.08, 10.2], "1100 to 1200": [5.1, 0.191, 0.4, 0.11, 14.4], "1200 to 1300": [1.6, 0.234, 0.1, 0.08, 3.6], "1300 to 1400": [0.1, 0.014, 0.0, 0.03, 0.1]}}, "dielectric_response": {"method": "Perturbation theory in r²SCAN+rVV10 by our DFT code, on a shifted 2×2×2 mesh, with the ions' part from the harmonic modes at Γ. One soft mode can dominate that part in a cell, so these are medians over every cell.", "known_error": "These weren't themselves checked against measurements. In 356 oxide cells both constants were a median 2% above those of a method in VASP, whose static constant erred by about 25% against measured oxides. That one was 1.6 to 1.8 times too high for five of nine films with much La or Zr, and only 0.4 to 0.6 of the four highest measured constants, those of Nb₂O₅, SrTa₂O₆, LaLuO₃ and a bismuth borate.", "electronic_dielectric_constant": 2.59, "static_dielectric_constant": 6.8, "mean_born_charges_e": {"Al": 2.81, "O": -1.71, "P": 3.55}}, "run_times": ["r²SCAN+rVV10 relaxation, perturbation theory with a field and Allen–Feldman sums in our DFT code, 6 runs (99 atoms): 282 to 408 s each on 16 vCPUs (AMD EPYC)."]}